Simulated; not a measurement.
{"formula": "Na3Mn2CrS6", "space_group": "C2/m", "property": "electric field gradients and quadrupole couplings", "method": {"name": "r²SCAN", "program": "dft", "known_error": "In our tests on 74 crystals, none a known magnet or with a U, 83 quadrupole couplings lay typically 10% from the measured ones, but small ones can be far off, and in four salts with nearly degenerate d orbitals Fe's Mössbauer splittings were mostly 1.6 to 3 times too large."}, "notes": ["The gradients are for atoms at rest. Vzz is the tensor's principal value of largest size. A coupling is the size of eQVzz/h, for the isotope's tabulated quadrupole moment Q (Stone, IAEA, INDC(NDS)-0833, 2021). A site's number counts its element's sites in the structure's order.", "The remaining notes are on the crystal's structure and ground state.", "r²SCAN can choose the wrong magnetic order, or give one to a crystal that really has none."], "caution": "Some of these results are doubtful; see the notes after them.", "structure": {"cell": {"a": 6.409, "b": 10.521, "c": 6.881, "beta": 109.4}, "sites": [["Na", "2a", 0, 0, 0], ["Na", "4g", 0, 0.3322, 0], ["Mn", "4h", 0, 0.1696, 0.5], ["Cr", "2d", 0, 0.5, 0.5], ["S", "4i", 0.2306, 0, 0.6911], ["S", "8j", 0.2186, 0.3329, 0.7103]], "relaxed_in": "r²SCAN", "starting_structure": "a calculated one from the Alexandria database"}, "values": {"sites": {"Na1": {"Vzz_1e21_V_per_m2": -0.52, "asymmetry": 0.63, "Vzz_axis": "at 33° to its shortest bond (to S)", "isotope": "23Na", "quadrupole_coupling_size_MHz": 1.31, "highest_NQR_line_MHz": 0.696}, "Na2": {"Vzz_1e21_V_per_m2": -0.72, "asymmetry": 0.65, "Vzz_axis": "at 20° to its shortest bond (to S)", "isotope": "23Na", "quadrupole_coupling_size_MHz": 1.81, "highest_NQR_line_MHz": 0.967}, "Mn": {"Vzz_1e21_V_per_m2": 1.5, "asymmetry": 0.77, "isotope": "55Mn", "quadrupole_coupling_size_MHz": 12.0, "highest_NQR_line_MHz": 3.3}, "Cr": {"Vzz_1e21_V_per_m2": 3.45, "asymmetry": 0.47, "isotope": "53Cr", "quadrupole_coupling_size_MHz": 12.5, "highest_NQR_line_MHz": 6.49}, "S1": {"Vzz_1e21_V_per_m2": -2.93, "asymmetry": 0.34, "isotope": "33S", "quadrupole_coupling_size_MHz": 4.92, "highest_NQR_line_MHz": 2.51}, "S2": {"Vzz_1e21_V_per_m2": 4.15, "asymmetry": 0.94, "isotope": "33S", "quadrupole_coupling_size_MHz": 6.97, "highest_NQR_line_MHz": 3.96}}}, "ground_state": {"method": "r²SCAN", "program": "dft", "energy_above_hull_meV_per_atom": 22, "magnetic_order": "antiferromagnetic"}, "notes_on_the_results": {"notes": ["The gradients are those of the magnetic state, whose order, uneven filling of the orbitals or slight distortion can give a site a gradient or an asymmetry that the structure's symmetry forbids. Where it makes a site's atoms differ, the largest is given. Vzz runs from +3.11 to +4.15 at S2. An NQR line leaves out the hyperfine field of that order, which would split it.", "Where the asymmetry is near 1, Vzz's sign and axis say little.", "The remaining notes are on the crystal's structure and ground state.", "In its magnetic order, a distortion strains the crystal by up to 0.4% and shifts atoms by up to 0.03 Å, which is averaged out in the structure that is given.", "Calculated moments can open a gap as narrow as this crystal's in one that is really a metal, as r²SCAN's do in TaSe₂, though a real gap may also be wider."]}, "run_times": {"this_property": ["r²SCAN single point with electric field gradients (24 atoms, 256 k-points, spin-polarised): 3.7 min on 16 vCPUs (Intel Xeon)."]}}